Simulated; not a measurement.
{"material": "amorphous SiO₂/largely crystalline HfO₂ with an oxide layer of 50% B and 50% Bi", "family": "dipole layers between amorphous silica and largely crystalline hafnia", "design": {"dopant": "Bi", "codopant": "B", "share": 50}, "added_cations_1e14_per_cm2": {"B": 3.63, "Bi": 3.63}, "method": "Learned potentials made this structure. NEP89 quenched the two films, and PET-MAD relaxed them, and then, with every mass set to 25 u, melted the middle of the stack at 5000 K, held it at 3200 K for 4.5 ps, cooled it to 1400 K in 9 ps and then to 100 K, and relaxed it. r²SCAN at 500 eV (PAW, Γ point, dipole correction) then relaxed it for up to 12 steps, towards 0.12 eV/Å. Atoms tagged 0 stayed where the potentials put them, and those tagged 2 moved as one body. The undoped stacks' and crystalline oxides' values were calculated beforehand in the DFT code, with the same PAW files. A threshold shift is the vacuum step of a blank, which is the same stack with a layer of HfO₂, less this stack's.", "check_against_measurements": "This method missed its check: for six elements, differences between mean shifts were 0.32 V off, where 0.25 was allowed and predicting no change gives 0.44. That supports a large change's direction, and not its size. The other quantities are unchecked. No measured shift was compared for B. No measured shift was compared for Bi.", "limits": "There is no silicon channel, gate metal or fixed charge, and the layer was put at the interface by hand. The potentials have no explicit long-range electrostatics. PET-MAD's energies favour large dipoles more than r²SCAN's do, so it probably exaggerates differences between layers. The slab's free faces can set its gap. The melt's height is fixed by an assumed volume for each oxide, which the added thickness mostly repeats.", "note": "This is one small glass. Its step scatters from glass to glass by 0.6 to 1.2 V, depending on the layer, so only the mean of many is a prediction. A state's shares are as the DFT code divides it among the atoms, and another division would give other shares.", "zero_of_the_shifts": "The blank only adds HfO₂ to HfO₂, which should shift nothing, yet its vacuum step lies 0.26 ± 0.05 V from that of the stack with no layer, for an unknown cause. So the zero of these shifts is unsure by about that much, and those from the blank were mostly more negative than the measured ones.", "threshold_shift_of_all_cells_V": {"mean": -0.601, "standard_error": 0.066, "cells": 128, "mean_from_the_stack_with_no_layer": -0.336}, "r2SCAN": {"vacuum_step_hafnia_less_silica_eV": -0.514, "slab_gap_eV": 3.27, "highest_filled_state_shares": {"O": 0.95, "Si": 0.0, "Hf": 0.05, "Bi": 0.0, "B": 0.0}, "lowest_empty_state_shares": {"O": 0.45, "Si": 0.02, "Hf": 0.04, "Bi": 0.48, "B": 0.01}, "threshold_shift_V": -1.489, "largest_force_left_eV_per_angstrom": 0.22, "dopants": {"B": {"effective_coordination_number": 2.97, "oxygen_bond_angstrom": 1.37, "share_of_its_oxygens_on_Si": 0.18, "share_of_its_oxygens_on_Hf": 0.73}, "Bi": {"effective_coordination_number": 3.63, "oxygen_bond_angstrom": 2.186, "share_of_its_oxygens_on_Si": 0.53, "share_of_its_oxygens_on_Hf": 0.65}}, "Si_O_Si_bridges": 41, "oxygens_on_one_Si": 14, "O_O_bonds": 0}, "structure_from_the_learned_potentials": {"cell_angstrom": [10.5, 10.5, 30.0], "elements": "O O Si O Si Si Si O O O O Si O O O O O O O Si O Si O Si O Si Si O O Si O Si O O O O O Si O O Si O Si Si O O Si O O O O Si Si O O O Si O Si O O O O O O O O Si O Si Si O Hf O O Hf O Hf O O Hf O Hf O O O O O Hf Hf O O Hf O O O O Hf O O Hf O O O O O O O Hf Hf O O O O Hf O Hf O Hf Hf O O Hf Hf Hf O O Hf O O Hf O Hf O O O O Hf O Hf O O O O Bi O O O O B O O Bi B Bi O O O Bi B O B O O", "tags": "01110001101101101001010101101101101111000100010111111011000110001001110122111111122221211221121121211211112212212122222112221121222221112211212111111111111111111111", "positions_angstrom": [[1.367, 3.552, 9.43], [1.192, 5.257, 11.507], [7.883, 4.992, 10.708], [4.325, 6.319, 15.804], [2.68, 0.043, 7.635], [1.785, 3.06, 7.934], [7.221, 2.867, 6.319], [2.98, 10.09, 14.921], [9.033, 9.431, 11.401], [1.906, 1.447, 7.867], [6.5, 8.675, 11.652], [4.997, 8.584, 12.271], [5.672, 4.278, 9.022], [1.317, 1.773, 13.954], [4.801, 7.416, 13.37], [3.459, 10.0, 8.981], [5.116, 3.031, 11.374], [0.466, 3.497, 7.009], [2.461, 7.602, 8.96], [4.3, 0.278, 14.311], [6.526, 1.433, 5.918], [1.122, 2.054, 12.368], [8.234, 2.994, 7.671], [7.477, 9.789, 10.988], [9.153, 5.465, 6.941], [4.88, 6.092, 14.294], [8.338, 1.897, 11.538], [6.089, 9.77, 7.152], [7.108, 0.81, 11.447], [6.088, 1.173, 16.475], [8.081, 5.749, 9.259], [10.282, 10.311, 10.787], [2.351, 2.847, 11.688], [5.876, 3.805, 6.532], [4.748, 10.001, 12.977], [0.904, 0.536, 11.768], [6.34, 5.358, 11.189], [2.155, 4.173, 10.742], [10.291, 7.312, 8.254], [7.688, 7.738, 7.729], [4.943, 3.433, 7.842], [2.357, 7.346, 18.064], [8.811, 6.591, 8.062], [9.366, 3.856, 6.789], [3.839, 0.305, 6.487], [3.879, 8.37, 11.116], [5.399, 0.698, 6.884], [3.578, 4.912, 10.474], [6.882, 6.497, 16.695], [9.041, 5.48, 11.759], [4.083, 1.825, 13.961], [9.894, 5.891, 15.412], [10.392, 4.857, 12.407], [5.242, 8.067, 8.942], [7.969, 3.35, 10.902], [10.144, 3.393, 18.636], [3.756, 8.474, 9.513], [8.5, 3.417, 5.399], [6.584, 8.789, 8.319], [7.423, 1.695, 15.704], [0.408, 5.358, 16.594], [1.533, 9.385, 7.338], [3.312, 3.668, 7.632], [7.314, 9.8, 9.368], [5.082, 2.408, 16.668], [0.505, 9.265, 9.731], [5.182, 1.82, 8.074], [8.803, 1.649, 14.841], [10.422, 3.208, 12.308], [5.137, 4.407, 10.554], [1.046, 8.33, 8.517], [9.46, 1.237, 10.507], [8.444, 9.588, 23.066], [4.946, 0.524, 24.594], [6.252, 1.316, 20.242], [6.789, 3.241, 20.356], [9.652, 0.06, 18.283], [3.19, 4.0, 20.286], [8.574, 9.457, 20.796], [6.467, 5.705, 14.484], [9.936, 7.988, 20.471], [10.191, 5.456, 22.785], [1.44, 4.337, 23.07], [3.194, 0.2, 22.782], [3.192, 5.448, 22.776], [9.612, 7.466, 15.564], [10.194, 0.206, 22.774], [8.623, 5.171, 18.584], [1.247, 0.256, 18.325], [6.694, 6.924, 24.167], [1.442, 0.522, 24.595], [5.97, 4.898, 18.916], [1.015, 0.036, 15.033], [1.439, 2.964, 24.545], [2.549, 4.343, 18.254], [7.775, 2.914, 18.485], [4.939, 2.966, 24.549], [6.783, 6.885, 18.645], [3.192, 2.922, 22.588], [2.742, 6.092, 20.157], [4.623, 0.509, 19.385], [8.441, 5.776, 24.601], [9.771, 2.818, 15.42], [7.744, 8.713, 18.201], [5.044, 4.104, 21.028], [1.434, 1.422, 16.708], [10.192, 8.179, 22.588], [6.693, 8.177, 22.584], [7.942, 0.26, 19.404], [10.194, 6.926, 24.173], [4.943, 5.775, 24.59], [1.367, 3.935, 20.988], [10.194, 2.93, 22.587], [10.264, 7.672, 18.43], [3.194, 6.921, 24.163], [3.193, 8.174, 22.58], [10.194, 1.672, 24.168], [6.695, 0.205, 22.777], [6.694, 1.67, 24.172], [3.232, 8.066, 20.055], [0.789, 8.919, 13.697], [8.444, 0.523, 24.594], [1.443, 9.588, 23.066], [3.193, 1.671, 24.173], [10.381, 2.601, 20.516], [3.081, 9.873, 18.563], [8.442, 8.218, 24.54], [1.143, 5.867, 18.546], [4.942, 8.216, 24.538], [8.445, 2.964, 24.542], [4.942, 4.333, 23.07], [6.694, 5.452, 22.778], [8.443, 4.34, 23.072], [8.634, 1.684, 20.613], [2.11, 7.21, 14.971], [10.329, 5.926, 20.172], [1.445, 8.216, 24.539], [4.944, 9.587, 23.066], [4.555, 9.567, 20.779], [9.431, 8.787, 17.072], [1.445, 5.775, 24.596], [8.501, 1.854, 13.218], [6.688, 2.926, 22.591], [8.136, 6.745, 20.25], [5.574, 3.142, 13.384], [1.084, 1.175, 20.036], [1.328, 8.779, 20.511], [4.945, 7.659, 18.761], [6.22, 0.406, 17.921], [1.427, 7.99, 14.274], [8.456, 5.16, 15.507], [3.713, 2.217, 19.466], [3.596, 8.197, 16.633], [7.272, 5.828, 15.592], [1.257, 3.318, 15.742], [4.226, 4.759, 13.661], [9.467, 0.18, 15.148], [0.912, 9.406, 16.697], [4.669, 4.421, 17.306], [8.826, 3.776, 18.455], [0.048, 5.378, 13.956], [8.91, 5.545, 19.996], [5.438, 0.058, 15.466], [8.531, 4.36, 20.855]]}, "structure_after_r2SCAN": {"cell_angstrom": [10.5, 10.5, 30.0], "elements": "O O Si O Si Si Si O O O O Si O O O O O O O Si O Si O Si O Si Si O O Si O Si O O O O O Si O O Si O Si Si O O Si O O O O Si Si O O O Si O Si O O O O O O O O Si O Si Si O Hf O O Hf O Hf O O Hf O Hf O O O O O Hf Hf O O Hf O O O O Hf O O Hf O O O O O O O Hf Hf O O O O Hf O Hf O Hf Hf O O Hf Hf Hf O O Hf O O Hf O Hf O O O O Hf O Hf O O O O Bi O O O O B O O Bi B Bi O O O Bi B O B O O", "tags": "01110001101101101001010101101101101111000100010111111011000110001001110122111111122221211221121121211211112212212122222112221121222221112211212111111111111111111111", "positions_angstrom": [[1.367, 3.552, 9.43], [1.178, 5.298, 11.387], [7.868, 4.983, 10.689], [4.458, 6.158, 15.716], [2.68, 0.043, 7.635], [1.785, 3.06, 7.934], [7.221, 2.867, 6.319], [2.972, 10.126, 14.785], [9.04, 9.468, 11.405], [1.906, 1.447, 7.867], [6.519, 8.694, 11.646], [5.008, 8.598, 12.23], [5.672, 4.278, 9.022], [1.264, 1.835, 13.945], [4.929, 7.493, 13.407], [3.459, 10.0, 8.981], [5.099, 2.984, 11.286], [0.466, 3.497, 7.009], [2.461, 7.602, 8.96], [4.303, 0.262, 14.176], [6.526, 1.433, 5.918], [1.114, 2.106, 12.364], [8.234, 2.994, 7.671], [7.488, 9.805, 10.98], [9.153, 5.465, 6.941], [4.977, 6.062, 14.168], [8.358, 1.891, 11.435], [6.089, 9.77, 7.152], [7.102, 0.832, 11.378], [6.087, 0.87, 16.291], [8.081, 5.749, 9.259], [10.29, 10.329, 10.766], [2.363, 2.893, 11.705], [5.876, 3.805, 6.532], [4.642, 10.069, 12.762], [0.886, 0.592, 11.741], [6.329, 5.334, 11.186], [2.164, 4.187, 10.723], [10.291, 7.312, 8.254], [7.688, 7.738, 7.729], [4.943, 3.433, 7.842], [2.457, 7.524, 17.739], [8.811, 6.591, 8.062], [9.366, 3.856, 6.789], [3.839, 0.305, 6.487], [3.889, 8.269, 11.102], [5.399, 0.698, 6.884], [3.582, 4.926, 10.442], [7.124, 6.818, 16.319], [9.019, 5.485, 11.722], [4.252, 1.857, 14.034], [9.996, 5.959, 15.182], [10.402, 4.862, 12.293], [5.242, 8.067, 8.942], [7.961, 3.346, 10.834], [10.196, 3.468, 18.11], [3.756, 8.474, 9.513], [8.5, 3.417, 5.399], [6.584, 8.789, 8.319], [7.22, 1.637, 15.416], [0.507, 5.554, 16.383], [1.533, 9.385, 7.338], [3.312, 3.668, 7.632], [7.314, 9.8, 9.368], [4.917, 1.786, 16.93], [0.505, 9.265, 9.731], [5.182, 1.82, 8.074], [8.704, 1.533, 14.714], [10.4, 3.219, 12.169], [5.122, 4.399, 10.539], [1.046, 8.33, 8.517], [9.458, 1.224, 10.394], [8.578, 9.621, 22.67], [5.08, 0.557, 24.197], [6.311, 1.353, 19.807], [6.903, 3.205, 19.985], [9.613, -0.024, 17.978], [3.349, 4.193, 19.957], [8.67, 9.448, 20.536], [6.56, 5.629, 14.321], [9.934, 7.963, 20.104], [10.326, 5.489, 22.388], [1.574, 4.37, 22.674], [3.328, 0.233, 22.385], [3.327, 5.48, 22.379], [9.646, 7.514, 15.168], [10.328, 0.238, 22.377], [8.601, 5.221, 18.234], [1.204, -0.135, 18.209], [6.828, 6.956, 23.77], [1.576, 0.555, 24.198], [5.826, 4.871, 18.261], [0.993, -0.028, 14.847], [1.574, 2.997, 24.148], [2.718, 4.489, 17.904], [7.812, 2.981, 18.071], [5.073, 2.999, 24.152], [6.842, 6.804, 18.309], [3.326, 2.955, 22.192], [2.788, 6.247, 19.833], [4.643, 0.708, 18.893], [8.575, 5.809, 24.204], [9.571, 2.687, 15.402], [7.875, 8.572, 18.117], [5.25, 4.245, 20.617], [1.393, 1.172, 16.614], [10.327, 8.212, 22.191], [6.827, 8.21, 22.187], [7.976, 0.162, 19.13], [10.328, 6.959, 23.776], [5.078, 5.807, 24.193], [1.49, 3.98, 20.564], [10.328, 2.962, 22.19], [10.355, 7.716, 18.108], [3.328, 6.954, 23.767], [3.328, 8.206, 22.183], [10.329, 1.705, 23.772], [6.829, 0.238, 22.38], [6.828, 1.703, 23.775], [3.381, 8.206, 19.707], [0.932, 8.898, 13.432], [8.579, 0.556, 24.198], [1.577, 9.62, 22.669], [3.328, 1.704, 23.776], [10.455, 2.694, 20.099], [3.223, 9.892, 18.19], [8.577, 8.251, 24.143], [1.278, 6.038, 18.229], [5.077, 8.248, 24.141], [8.58, 2.997, 24.145], [5.077, 4.366, 22.673], [6.828, 5.485, 22.382], [8.578, 4.372, 22.675], [8.712, 1.726, 20.186], [2.361, 7.183, 14.582], [10.388, 5.926, 19.793], [1.58, 8.249, 24.142], [5.079, 9.62, 22.669], [4.667, 9.689, 20.359], [9.349, 8.747, 16.715], [1.58, 5.808, 24.199], [8.544, 1.812, 13.094], [6.822, 2.958, 22.194], [8.177, 6.693, 19.976], [5.689, 3.146, 13.251], [1.105, 1.254, 19.579], [1.366, 8.937, 20.012], [5.035, 7.668, 18.422], [6.473, 0.066, 17.631], [1.633, 7.97, 13.945], [8.574, 5.182, 15.35], [3.767, 2.383, 19.212], [3.875, 8.171, 16.394], [7.423, 5.912, 15.356], [0.991, 3.148, 16.014], [4.33, 4.78, 13.44], [9.357, 0.056, 15.002], [0.829, 9.266, 16.392], [4.565, 4.102, 16.813], [8.837, 3.843, 18.002], [0.146, 5.354, 13.806], [8.98, 5.542, 19.651], [5.479, -0.213, 15.23], [8.67, 4.332, 20.458]]}, "run_times": ["melt and quench of 2 cells with the learned potential PET-MAD, 64 runs (164 atoms): 2,165 to 8,249 s each on 4 vCPUs (AMD EPYC, Intel Xeon).", "r²SCAN relaxation, 128 runs (164 atoms): 113 to 926 s each on 16 vCPUs (AMD EPYC, Intel Xeon).", "HSE06 single point, 4 runs (164 atoms): 850 to 1,168 s each on 16 vCPUs (Intel Xeon)."]}